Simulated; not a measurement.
{"formula": "La2Ir7", "space_group": "R-3m", "property": "orbital make-up of the electronic states", "method": {"name": "r²SCAN, with Löwdin's projections of the states", "program": "our DFT code", "known_error": "In our tests on 61 crystals, our DFT code and VASP agreed within 0.05 eV on a centre and 1 point on a share nine times in ten, but another choice of orbitals often changes a share by 10 to 60% of itself, and typically moves a centre by 0.1 eV, or by 0.3 for an early metal's d and 0.7 for a metal's p."}, "notes": ["Our DFT code projects the states on free atoms' orbitals, made orthogonal by Löwdin's method, and our own script averages over energy, so counts and shares are approximate.", "A shell's centre is the mean energy of the middle 80% of its filled states, over all its element's atoms, and its marks are the means around their 10% and 90% points. Its count includes its share of the bonds, so a formally empty shell has one too.", "Energies are from the Fermi level, and states are counted down to −12 eV, or −17 for La 5d. A shell may have gaps between its marks, so its centre is a mean and needn't be a level. Weight in a distant band can pull a mark far out, and the centre too.", "Densities of states are of both spins, and are converged to about 5%, except beside narrow peaks and in dips. Those at the Fermi level are averaged over about 0.1 eV, so beside a steep edge they take in its tail.", "The rest of the states lies in shells that aren't named, such as most elements' outer s, or in no orbital, as between the atoms. Most metals' empty p shells aren't projected on, so their neighbours' counts and shares take in part of that weight.", "The d shell of La is wide enough to take in part of the neighbours' states, so its weight in the filled states and at the Fermi level can be too high.", "The f shell of La is empty in the free atom, so its count is mixed in from other states, and its weight in the filled states and at the Fermi level depends much on the projection.", "These states are calculated without spin–orbit coupling, which would split Ir 5d."], "structure": {"cell": {"a": 5.37, "c": 39.526}, "sites": [["La", "6c", 0, 0, 0.3526], ["La", "6c", 0, 0, 0.4497], ["Ir", "3a", 0, 0, 0], ["Ir", "6c", 0, 0, 0.112], ["Ir", "6c", 0, 0, 0.2221], ["Ir", "9d", 0.5, 0, 0.5], ["Ir", "18h", 0.1654, 0.8346, 0.9418]], "relaxed_in": "r²SCAN", "starting_structure": "a calculated one from the Materials Project"}, "values": {"filled_shells": {"La 5d": {"electrons_per_atom": 2.2, "centre_eV": -2.92, "lower_mark_eV": -5.9, "upper_mark_eV": -0.7}, "La 4f": {"electrons_per_atom": 0.2, "centre_eV": -1.84, "lower_mark_eV": -4.6, "upper_mark_eV": -0.3}, "Ir 5d": {"electrons_per_atom": 7.9, "centre_eV": -2.94, "lower_mark_eV": -5.5, "upper_mark_eV": -0.6}}, "states_at_the_fermi_level_per_eV_per_atom": 0.88, "mean_states_per_eV_per_atom_in_ranges_from_the_fermi_level": {"−1.5 to 0 eV": 1.28, "−0.3 to 0 eV": 1.02, "0 to 0.3 eV": 0.74, "0 to 1.5 eV": 0.62}, "shares_at_the_fermi_level_percent": {"Ir 5d": 83, "La 5d": 7, "La 4f": 2, "the rest": 8}, "states_at_the_fermi_level_per_eV_per_atom_of_its_element": {"La 5d": 0.27, "La 4f": 0.068, "Ir 5d": 0.94}}, "ground_state": {"method": "r²SCAN", "program": "our DFT code", "energy_above_hull_meV_per_atom": 20, "magnetic_order": "none"}, "notes_on_the_results": {"notes": ["Within 1.5 eV of the Fermi level the density of states, per eV and atom and averaged over about 0.1 eV, is highest (1.59) at −0.70 eV. Within 1.5 eV of the Fermi level it is lowest (0.46) at the upper end of that range."]}, "run_times": {"this_property": ["Our DFT code, r²SCAN single point with density of states (18 atoms, 8×8×8 k-mesh, 14×14×14 k-mesh for the density of states): 94 s on 16 vCPUs (AMD EPYC)."]}}